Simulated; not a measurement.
{"film": "amorphous In–Ga–Zn oxide (In:Ga:Zn = 1:1:4)", "defect": "one added H", "method": "Plane-wave PAW DFT in VASP 6.6.1, with the potentials In_d, Ga_d_GW, Zn, O and H, at 450 eV, in a periodic amorphous cell of about 72 metal atoms, made self-consistent at the one k-point (¼, ¼, ¼). Each run begins with a rough one in PBEsol, which in a charged cell gives a BRMIX warning, as it starts from neutral atoms. Every run is a single point at a structure that r²SCAN relaxed in our DFT code, in a cell that a learned potential had quenched. A defect's structure is a minimum from a search about one site. It needn't be the lowest there, nor its charge the stable one. The cell has one defect for about 100 O, and a uniform background cancels any charge. Its O are matched to the perfect film's by the least movement, which also names any vacant site, and a distance from the defect is from the nearest of that site and its H. r²SCAN and LAK are meta-GGAs, and HSE06 is a screened hybrid. A quadrupole coupling, as NMR sees it, is C_Q = eQV_zz/h, where V_zz is the largest principal value in size of the electric field gradient at the nucleus, with the atoms at rest and no spin. η is that tensor's asymmetry, from 0 to 1, and near 1 the sign of C_Q means little. Q is 2.85783 for ²H, −25.58 for ¹⁷O, 772 for ¹¹⁵In, 107 for ⁷¹Ga and 122 for ⁶⁷Zn, in mb (Pyykkö, Mol. Phys. 116, 1328, 2018), the last good to 8%. The cores are frozen, so their polarisation is left out. The atoms described are any H, any hydroxyl's O, the nearest metal to any H on metal and, where electrons are trapped, the nearby metal or pair of metals whose spheres gain most s electrons in r²SCAN. Beside an H, those must also match the metals that hold the electrons in our DFT code. If that leaves no O or no metal, the most changed one is added, which is that within 4 Å whose 1s level the defect moves most, up or down. In, Ga and Zn count as bonded to O within 2.65, 2.35 and 2.5 Å, and to H within 2.45, 2.2 and 2.25, and H to O within 1.3.", "film's_making": "The film is modelled by 6 cubic, periodic and stoichiometric cells of 156 atoms, with no surface and no hydrogen of their own. A learned potential cooled each from a melt, at 10 K/ps from 1,900 to 700 K, at no pressure. 2 more of this film's cells were dropped for beginning to crystallise. r²SCAN relaxed the cells to zero pressure, though a cube keeps a shear stress of about 1 GPa, and aged them: it put a vacancy (neutral, and +2) or a proton at each O, or a hydride beside each metal atom, relaxed, undid that and relaxed again, and kept any form that was over 0.04 eV lower with no O–O or metal–metal bond. A wider search can still find lower ones. A sputtered or ALD film isn't made so, and its structure may differ.", "known_errors": "Against PySCF's r²SCAN with all electrons in 11 small molecules, the gradients at In, Ga and Zn were on average 10 to 12% too small with the usual potentials, and 2 to 4% with semicore ones, which free the next s and p shells. With either they were about 4% too small at O, and 3% too large at H. In four cells of amorphous InGaZnO₄, semicore potentials raised In's by 10%, Ga's by 9% and Zn's by 4%. No value here is corrected for that. In five defects' cells with the usual potentials, a cutoff of 600 eV or four k-points moved an element's in r²SCAN by under 1% on average. No larger cell was tried, and no second code has repeated a film.", "lab_check": "Against seven measured couplings of Zn, Ga and O in crystalline oxides and hydroxides, r²SCAN's median miss was 20%, which misses our bar of 15%, LAK's 20% and HSE06's 18%. r²SCAN's were 20 to 26% too small at three Ga, 43% at the one Zn, and up to 17% too large at three O. With semicore potentials, which we tried afterwards, its median miss was 18%. We found none at In or H, or in a film.", "series": "Quadrupole couplings: added H atoms in amorphous In–Ga–Zn oxide (In:Ga:Zn = 1:1:4)", "cell": {"name": "cell 1, site 80", "atoms_with_no_defect": "In12 Ga12 Zn48 O84", "side_Å": 12.49, "film's_density_g/cm³": 5.7}, "charge": "+1", "hydrogen_is": "a hydroxyl", "atoms_within_4_Å_of_the_defect_or_described_below,_by_their_numbers_in_this_cell,_xyz_in_Å": "H 156: 0.00 0.00 0.00; O 79: -0.59 0.14 0.75; Ga 22: -2.46 -0.07 0.26; Zn 59: 0.11 1.70 1.84; Zn 35: -0.50 -0.44 -2.49; Zn 42: -0.39 -2.29 1.36; O 96: 2.27 0.47 -1.48; O 151: 1.61 -1.96 1.09; O 116: 1.89 0.81 1.90; In 1: 2.80 -0.40 0.21; O 82: -2.32 -0.53 -1.59; O 111: 0.78 -1.75 -2.16; O 137: -0.18 1.48 -2.55; O 98: -2.27 -1.99 0.54; Zn 44: 1.57 2.16 -1.83; Zn 48: -1.81 2.16 -1.69; O 80: -2.85 1.71 -0.12; In 6: 1.82 -1.03 3.06; O 136: 1.56 3.38 -0.38; O 145: -0.19 -1.63 3.36; O 110: -0.80 3.38 1.46; Zn 71: 2.43 -0.84 -2.86; O 90: -0.83 1.33 3.55; O 101: -3.35 0.22 2.05; Zn 43: -2.71 -2.55 -1.40", "nuclei": [{"nucleus": "²H of atom 156", "is": "a hydroxyl's H", "neighbours_(and_how_many_O_each_metal_has)": "nearest O at 0.968 and 2.75 Å; its O has Ga at 1.94 Å (5 O), Zn at 2.03 Å (4 O)", "C_Q_MHz": {"r²SCAN": 0.297, "LAK": 0.297, "HSE06": 0.298}, "η": {"r²SCAN": 0.06, "LAK": 0.06, "HSE06": 0.06}}, {"nucleus": "¹⁷O of atom 79", "is": "a hydroxyl's O", "neighbours_(and_how_many_O_each_metal_has)": "Ga at 1.94 Å (5 O), Zn at 2.03 Å (4 O); H at 0.968 Å", "from_the_defect_Å": 0.97, "in_the_perfect_film": "Ga at 1.87 Å (5 O), Zn at 2.00 Å (4 O), Zn at 2.04 Å (5 O), In at 2.32 Å (6 O)", "moved_from_there_Å": 0.68, "in_the_perfect_film_in_r²SCAN": {"C_Q_MHz": 1.64, "η": 0.59}, "C_Q_MHz": {"r²SCAN": -7.27, "LAK": -7.55, "HSE06": -7.29}, "η": {"r²SCAN": 0.48, "LAK": 0.42, "HSE06": 0.5}}, {"nucleus": "⁷¹Ga of atom 22", "is": "the most changed metal within 4 Å", "neighbours": "O at 1.87, 1.92, 1.94, 1.95 and 2.02 Å; nearest metal Zn at 2.99 Å", "from_the_defect_Å": 2.47, "in_the_perfect_film": "O at 1.87, 1.88, 1.94, 1.96 and 2.09 Å; nearest metal Zn at 2.98 Å", "moved_from_there_Å": 0.12, "in_the_perfect_film_in_r²SCAN": {"C_Q_MHz": 21.6, "η": 0.68}, "C_Q_MHz": {"r²SCAN": 22.7, "LAK": 23.0, "HSE06": 23.7}, "η": {"r²SCAN": 0.97, "LAK": 0.95, "HSE06": 0.97}}], "other_atoms_within_4_Å": {"columns": "the atom (and its neighbours), its distance from the defect in Å, C_Q in MHz in the perfect film in r²SCAN, the same here in r²SCAN, LAK and HSE06, and η here in r²SCAN", "rows": ["Zn 59 (4 O) 2.51 14.7 -18.2 -18.5 -19.0 0.60", "Zn 35 (4 O) 2.58 -24.7 -23.6 -23.8 -24.7 0.81", "Zn 42 (4 O, was 5 O) 2.69 27.1 16.5 16.9 16.7 0.71", "O 96 (InZn2) 2.75 4.42 4.65 4.24 4.91 0.45", "O 151 (In2Zn2) 2.76 -2.66 -2.97 -2.85 -3.06 0.94", "O 116 (In3Zn) 2.80 -2.07 -2.36 -2.33 -2.37 0.74", "In 1 (5 O) 2.83 -262 191 188 202 0.84", "O 82 (InGaZn2) 2.87 2.56 2.05 2.02 2.10 0.61", "O 111 (GaZn2) 2.89 3.85 3.99 3.63 4.17 0.81", "O 137 (Zn4) 2.95 2.62 2.87 2.72 2.95 0.08", "O 98 (GaZn3) 3.06 1.69 2.58 2.57 2.62 0.47", "Zn 44 (4 O) 3.23 20.8 -20.9 -21.1 -21.6 0.73", "Zn 48 (4 O) 3.29 16.6 19.3 19.4 19.4 0.68", "O 80 (InGaZn) 3.33 4.99 4.96 4.53 5.20 0.30", "In 6 (5 O) 3.71 88 154 153 163 0.33", "O 136 (GaZn2) 3.74 5.26 5.06 4.73 5.23 0.56", "O 145 (In2Zn2) 3.74 2.61 2.71 2.54 2.86 0.86", "O 110 (GaZn2) 3.77 5.22 4.39 4.15 4.55 0.59", "Zn 71 (5 O) 3.85 -30.4 29.4 29.9 29.8 0.83", "O 90 (InZn3) 3.88 2.63 2.88 2.72 2.99 0.79", "O 101 (In3Ga) 3.94 -1.81 2.11 2.04 2.18 0.64", "Zn 43 (5 O) 3.97 -20.5 -7.8 -7.9 -7.7 0.74"]}, "run_times": ["r²SCAN ground state, with core levels and field gradients, in VASP, 2 runs (156 to 157 atoms): 353 to 739 s each on 16 vCPUs (AMD EPYC).", "LAK ground state, with core levels and field gradients, in VASP (157 atoms): 693 s on 16 vCPUs (AMD EPYC).", "HSE06 ground state, with core levels and field gradients, in VASP (157 atoms): 3,064 s on 16 vCPUs (Intel Xeon)."]}